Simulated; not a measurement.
{"formula": "MnMo2F12", "space_group": "P-1", "property": "effective masses", "method": {"name": "r²SCAN+U+rVV10 without spin–orbit coupling or phonons, as the bare bands' conductivity masses, averaged over each edge's carriers at 300 K", "program": "The DFT code and BoltzTraP2 26.3.1"}, "notes": ["A carrier's mass is the harmonic mean over directions.", "The distance to the next band is the least at one k-point, among the states within 0.1 eV of the edge.", "The moments are held in their order, which a real crystal may have lost at 300 K. Another order, even of nearly the same energy, can halve or double a heavy mass.", "Values are capped at 50 mₑ. A heavier mass is only rough, and the interpolation's noise can make it far too light.", "These masses can depend strongly on the U, and with the same U two codes differed by a quarter in one of our tests. Real carriers in such a crystal may hop as small polarons, which are left out.", "The remaining notes are on the crystal's structure and ground state.", "r²SCAN+U+rVV10 can choose the wrong magnetic order, or give one to a crystal that really has none."], "caution": "Some of these results are doubtful; see the notes after them.", "structure": {"cell": {"a": 5.006, "b": 5.494, "c": 8.649, "alpha": 73.32, "beta": 88.65, "gamma": 62.78}, "sites": [["Mn", "1a", 0, 0, 0], ["Mo", "2i", 0.2644, 0.5194, 0.7266], ["F", "2i", -0.004, 0.2519, 0.1397], ["F", "2i", 0.0818, 0.2653, 0.7956], ["F", "2i", 0.0311, 0.2779, 0.4456], ["F", "2i", 0.4559, 0.7269, 0.3755], ["F", "2i", 0.4767, 0.7188, 0.7161], ["F", "2i", 0.4706, 0.736, 0.0685]], "relaxed_in": "r²SCAN+U+rVV10 (U = 1.7 eV on Mn and 2.7 eV on Mo)", "starting_structure": "a calculated one from the Open Quantum Materials Database"}, "values": {"electron_mass_mₑ": "over 50", "electron_masses_by_direction_mₑ": {"at 13° from the normal to the bc plane": "over 50", "at 16° from [111]": "over 50", "at 3° from [01−1]": "over 50"}, "electron_mass_within_layers_mₑ": "over 50", "electron_density_of_states_mass_mₑ": 25, "effective_density_of_conduction_states_at_300_K_per_cm3": 3.2e+21, "distance_to_the_next_conduction_band_of_its_spin_eV": 0.0, "hole_mass_mₑ": 48, "hole_masses_by_direction_mₑ": {"at 3° from a": 20, "at 17° from the normal to the ac plane": "over 50", "normal to the ab plane": "over 50"}, "hole_mass_within_layers_mₑ": 33, "hole_density_of_states_mass_mₑ": 16, "effective_density_of_valence_states_at_300_K_per_cm3": 1.6e+21, "distance_to_the_next_valence_band_of_its_spin_eV": 0.06}, "ground_state": {"method": "r²SCAN+U+rVV10", "program": "dft", "energy_above_hull_meV_per_atom": 4, "magnetic_order": "antiferromagnetic", "kind_of_order_is_decided_in_this_method": false}, "notes_on_the_results": {"notes": ["Electrons: 81 mₑ at 13° from the normal to the bc plane, 200 at 16° from [111] and 290 at 3° from [01−1], with a harmonic mean of 140. Within the layers the mass runs from 81 mₑ at 13° from the normal to the bc plane to 210 at 11° from b, with a harmonic mean of 120. Their density-of-states mass, with all bands and valleys, is 25.4 mₑ. At the edge's own wavevector, the next band of its spin lies 0.04 eV higher. Among the states within 0.1 eV of the edge, that vertical distance falls to zero.", "Holes: 20.3 mₑ at 3° from a, 93 at 17° from the normal to the ac plane and 500 normal to the ab plane, with a harmonic mean of 48.5. Within the layers the mass runs from 20.3 mₑ at 3° from a to 93 at 18° from the normal to the ac plane, with a harmonic mean of 33.4, or 28.9 with the heavier counted as 50. Their density-of-states mass, with all bands and valleys, is 15.8 mₑ. At the edge's own wavevector, the next band of its spin lies 0.16 eV lower. Among the states within 0.1 eV of the edge, that vertical distance falls to about 0.06 eV.", "The magnetic cell is twice as large as the crystal's primitive cell. That folds the bands, so the next band can be the same one, brought from another wavevector.", "The remaining notes are on the crystal's structure and ground state.", "The magnetic order is undecided, since the lowest states are too close to rank with confidence.", "The gap in r²SCAN+U+rVV10 may be too narrow, but a U on Mo or W can also open a gap in a crystal that is really a metal."], "on_the_method": {"known_error": "We have no test on magnets or on bands as narrow as its electrons' and holes', whose masses depend strongly on the functional and the U, and whose real carriers often hop as small polarons."}}, "run_times": {"this_property": ["r²SCAN+U+rVV10 single point with band energies, 4 runs (30 atoms, 128 k-points, spin-polarised): from 45 s (bands at 60 k-points) to 1.8 min (bands at 320 k-points) on 16 vCPUs (AMD EPYC), summing to 5.0 min.", "BoltzTraP2, band interpolation and Boltzmann transport (30 atoms, 16 bands, 99 irreducible k-points): 5 s on 4 vCPUs (AMD EPYC).", "Together these used 81 vCPU-minutes."]}}